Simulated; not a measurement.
{"material": "amorphous Fe₆₁Co₁₉B₁₅W₅", "nominal_atomic_percent": {"B": 15.0, "Co": 19.0, "Fe": 61.0, "W": 5.0}, "how_its_cells_were_made": "The learned potential PET-OMat-S 1.0 cooled 4 melts of about 100 atoms (starting temperature 2700 to 2800 K) at 73 to 77 K/ps, with its pressure corrected to DFT's, to 45% of their starting temperature, and then to 300 K in a few ps. VASP, in r²SCAN at one k-point, with collinear spin from a ferromagnetic start, then relaxed each glass's atoms and volume at 0 K. So fast a quench leaves more disorder than a real glass has, and the composition may really crystallise or unmix.", "cell": "Number 3 of 4. One cell's values scatter about the glass's.", "atoms_in_the_cell": {"B": 15, "Co": 19, "Fe": 61, "W": 5}, "structure": {"method": "A learned potential's quench, relaxed in r²SCAN by VASP.", "cubic_cell_side_angstrom": 10.336, "positions_angstrom": {"B": [[4.63, 1.33, 1.7], [8.81, 1.55, 1.78], [0.96, 7.82, 7.3], [7.81, 4.58, 8.83], [7.61, 7.0, 2.81], [6.81, 4.02, 3.76], [3.72, 8.61, 5.95], [4.26, 3.89, 0.1], [3.78, 10.2, 2.07], [2.72, 5.48, 8.19], [9.39, 5.48, 8.56], [8.01, 0.32, 8.36], [4.68, 1.25, 8.39], [9.49, 1.96, 5.07], [1.7, 4.57, 5.43]], "Co": [[9.97, 3.85, 5.67], [9.92, 7.28, 2.48], [9.56, 1.43, 9.28], [2.83, 2.87, 5.73], [4.65, 3.57, 2.09], [3.06, 7.29, 7.48], [1.3, 2.57, 9.25], [2.61, 1.05, 8.11], [4.1, 5.66, 1.25], [6.35, 6.94, 0.89], [5.77, 9.99, 1.08], [6.04, 4.39, 7.57], [9.87, 10.24, 5.56], [5.69, 5.94, 3.11], [6.93, 6.54, 8.9], [8.69, 1.49, 6.91], [7.61, 0.91, 4.71], [0.29, 2.29, 1.28], [1.67, 0.82, 4.67]], "Fe": [[1.79, 0.86, 2.28], [9.89, 7.84, 5.7], [7.59, 3.28, 5.72], [3.46, 2.03, 3.44], [6.16, 8.5, 3.16], [4.41, 8.09, 1.66], [10.09, 9.77, 7.96], [0.76, 1.72, 6.7], [9.98, 4.6, 2.09], [8.79, 6.19, 0.26], [5.49, 7.22, 7.03], [3.83, 0.77, 5.79], [8.62, 8.82, 3.93], [5.63, 9.29, 5.49], [5.9, 5.19, 5.32], [9.42, 3.49, 7.96], [0.97, 6.37, 8.92], [5.23, 2.83, 4.94], [1.12, 6.19, 1.08], [4.45, 7.12, 4.69], [2.98, 2.21, 0.55], [6.22, 4.49, 10.24], [0.45, 5.84, 6.64], [9.34, 7.48, 8.14], [9.92, 9.99, 1.46], [3.28, 9.29, 3.97], [2.09, 4.04, 1.96], [9.89, 0.82, 3.43], [3.97, 3.18, 8.45], [8.12, 8.4, 1.33], [4.59, 5.71, 9.01], [7.05, 7.4, 5.05], [5.11, 8.18, 9.46], [7.84, 9.24, 6.72], [1.2, 0.38, 10.09], [5.45, 2.11, 10.25], [1.62, 3.94, 7.48], [3.77, 10.32, 10.19], [7.77, 8.72, 9.36], [3.74, 5.04, 6.43], [0.82, 8.91, 3.76], [1.01, 3.01, 3.95], [7.65, 0.03, 2.56], [6.08, 10.3, 8.91], [7.46, 4.94, 1.97], [5.31, 0.43, 3.62], [4.23, 9.6, 7.67], [3.37, 4.71, 4.0], [1.83, 9.49, 6.39], [8.81, 3.01, 3.38], [7.76, 0.62, 0.15], [2.06, 7.24, 5.29], [2.46, 4.64, 9.95], [2.03, 8.91, 8.85], [2.67, 6.82, 2.86], [6.18, 1.1, 6.63], [0.81, 5.68, 3.93], [0.1, 4.34, 10.02], [0.0, 8.24, 10.23], [7.1, 2.42, 8.53], [2.98, 7.21, 10.2]], "W": [[8.05, 5.79, 6.79], [1.99, 8.85, 1.47], [8.54, 5.53, 4.21], [8.32, 3.21, 0.4], [6.65, 2.25, 2.32]]}}, "density": {"method": "The volume that VASP's r²SCAN gave after the learned potential's quench.", "known_error": "Against 31 measured amorphous metals it was 3% high on average, and its root-mean-square error in a change was 9%.", "g_per_cm3": 8.43}}